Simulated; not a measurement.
{"formula": "SrLaFeTiO6", "space_group": "F-43m", "property": "effective masses", "method": {"name": "r²SCAN+U without spin–orbit coupling or phonons, as the bare bands' conductivity masses, averaged over each edge's carriers at 300 K", "program": "The DFT code and BoltzTraP2 26.3.1", "known_error": "We have no test on magnets, whose masses depend strongly on the functional and the U."}, "notes": ["The distance to the next band is the least at one k-point, among the states within 0.1 eV of the edge.", "The masses are averaged over magnetic domains.", "The moments are held in their order, which a real crystal may have lost at 300 K. Another order, even of nearly the same energy, can halve or double a heavy mass.", "These masses can depend strongly on the U, and with the same U two codes differed by a quarter in one of our tests. Real carriers in such a crystal may hop as small polarons, which are left out.", "The remaining notes are on the crystal's structure and ground state.", "In our tests on oxides, the gap in r²SCAN with a U missed measured ones by 0.5 eV on average, and was about as often too wide as too narrow.", "r²SCAN+U can choose the wrong magnetic order, or give one to a crystal that really has none."], "values": {"electron_mass_mₑ": 2.3, "electron_density_of_states_mass_mₑ": 6.2, "effective_density_of_conduction_states_at_300_K_per_cm3": 3.9e+20, "distance_to_the_next_conduction_band_of_its_spin_eV": 0.01, "hole_mass_mₑ": 1.2, "hole_density_of_states_mass_mₑ": 3.0, "effective_density_of_valence_states_at_300_K_per_cm3": 1.3e+20, "distance_to_the_next_valence_band_of_its_spin_eV": 0.0}, "structure": {"cell": {"a": 7.842}, "sites": [["Sr", "4a", 0, 0, 0], ["La", "4b", 0.5, 0.5, 0.5], ["Fe", "4c", 0.25, 0.25, 0.25], ["Ti", "4d", 0.75, 0.75, 0.75], ["O", "24g", 0.5029, 0.25, 0.25]], "relaxed_in": "r²SCAN+U (U = 2.5 eV on Fe and 1.4 eV on Ti)", "starting_structure": "a calculated one from the Materials Project"}, "ground_state": {"method": "r²SCAN+U", "program": "dft", "energy_above_hull_meV_per_atom": 43, "magnetic_order": "antiferromagnetic"}, "notes_on_the_results": {"notes": ["Two bands of one spin meet at the valence top.", "The magnetic cell is twice as large as the crystal's primitive cell. That folds the bands, so the next band can be the same one, brought from another wavevector."]}, "run_times": {"this_property": ["r²SCAN+U single point with band energies, 6 runs (20 atoms, 256 k-points, spin-polarised): from 23 s (bands at 35 k-points) to 1.8 min (bands at 320 k-points) on 16 vCPUs (AMD EPYC), summing to 7.5 min.", "BoltzTraP2, band interpolation and Boltzmann transport (20 atoms, 16 bands, 605 irreducible k-points): 31 s on 4 vCPUs (AMD EPYC).", "Together these used 2.0 vCPU-hours."]}}